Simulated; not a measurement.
{"formula": "YTeF", "space_group": "P4/nmm", "property": "phonon spectrum", "method": {"name": "harmonic phonons by finite displacements in r²SCAN+rVV10", "program": "The DFT code for the forces and phonopy 4.13 for the interpolation, with our own scripts for the force constants and sums", "known_error": "In our tests of r²SCAN on insulators without moments, the highest optical frequency at Γ, without any longitudinal shift, was typically 1.3% from the measured one (91 crystals) and the entropy at 298 K 1.2% (62), with nine in ten within about 6 and 4%, but one soft polar mode was 30% too low."}, "notes": ["The force constants are from frozen waves at 8 distinct wavevectors, on a superlattice that is at least 11 Å across.", "The LO–TO splitting is from Born charges and ε∞ found by perturbation theory with r²SCAN.", "The optical frequencies at Γ are without the shift of the longitudinal modes.", "The sums over the modes are given whether or not the crystal survives to each temperature, and leave out anharmonicity and thermal expansion.", "An instability between the calculated wavevectors could be missed, as could a weak one to a uniform strain.", "The Debye temperature is that of a Debye spectrum with the same mean frequency, and can lie far from the usual one, which rests on the sound waves.", "The dispersion's lines are in the reciprocal axes of the conventional cell, and run from Γ up to the wave that doubles the primitive cell. A point with * is interpolated, which is least sure for the lowest branches, and can make a real mode imaginary. At ζ = 0 the longitudinal modes have their shift for that direction.", "The values leave out spin–orbit coupling.", "The remaining notes are on the crystal's structure and ground state.", "With spin–orbit coupling a gap in r²SCAN+rVV10 is usually too narrow, so it needn't be nearer the real one than the gap without."], "caution": "The crystal's structure or ground state is in some doubt; see the notes after the results.", "structure": {"origin_choice": 2, "cell": {"a": 4.029, "c": 7.565}, "sites": [["Y", "2c", 0.25, 0.25, 0.1923], ["Te", "2c", 0.25, 0.25, 0.6467], ["F", "2a", 0.75, 0.25, 0]], "relaxed_in": "r²SCAN+rVV10", "starting_structure": "a calculated one from the Alexandria database"}, "values": {"has_imaginary_modes": false, "highest_frequency_cm-1": 393, "optical_frequencies_at_gamma_cm-1": [83, 83, 108, 121, 144, 144, 166, 166, 171, 171, 182, 257, 257, 258, 284], "highest_longitudinal_frequency_at_gamma_cm-1": 393, "frequencies_at_zone_boundary_cm-1": {"Z": [49, 49, 54, 65, 65, 88, 152, 152, 157, 157, 160, 176, 176, 193, 256, 256, 256, 393], "X": [63, 63, 106, 106, 116, 116, 126, 126, 149, 149, 185, 185, 216, 216, 249, 249, 272, 272], "R": [74, 74, 88, 88, 116, 116, 126, 126, 152, 152, 188, 188, 216, 216, 252, 252, 270, 270], "M": [82, 82, 96, 96, 107, 107, 133, 133, 148, 148, 161, 161, 199, 199, 267, 267, 283, 283], "A": [97, 97, 105, 105, 107, 107, 109, 109, 148, 148, 172, 172, 196, 196, 268, 268, 275, 275]}, "dispersion_cm-1": {"(ζ, 0, 0)": {"ζ = 0": [0, 0, 0, 83, 83, 108, 121, 144, 147, 166, 166, 171, 182, 244, 257, 257, 258, 284], "ζ = 1/8*": [27, 33, 48, 86, 86, 101, 125, 144, 153, 163, 168, 173, 175, 246, 254, 255, 259, 282], "ζ = 1/4*": [54, 65, 81, 83, 92, 95, 140, 141, 154, 155, 168, 175, 183, 246, 251, 252, 261, 279], "ζ = 3/8*": [67, 70, 83, 94, 108, 117, 133, 141, 142, 151, 178, 183, 198, 233, 249, 251, 266, 276], "ζ = 1/2": [63, 63, 106, 106, 116, 116, 126, 126, 149, 149, 185, 185, 216, 216, 249, 249, 272, 272]}, "(ζ, ζ, 0)": {"ζ = 0": [0, 0, 0, 83, 83, 108, 121, 144, 147, 166, 166, 171, 182, 244, 257, 257, 258, 284], "ζ = 1/8*": [33, 38, 73, 84, 94, 96, 127, 146, 161, 161, 168, 169, 170, 246, 249, 259, 259, 280], "ζ = 1/4": [60, 70, 78, 82, 113, 130, 136, 143, 148, 152, 166, 177, 177, 218, 261, 262, 268, 277], "ζ = 3/8*": [76, 81, 85, 94, 111, 117, 127, 148, 149, 159, 162, 168, 188, 197, 265, 271, 276, 278], "ζ = 1/2": [82, 82, 96, 96, 107, 107, 133, 133, 148, 148, 161, 161, 199, 199, 267, 267, 283, 283]}, "(0, 0, ζ)": {"ζ = 0": [0, 0, 0, 83, 83, 108, 144, 144, 165, 166, 166, 171, 171, 182, 257, 257, 258, 393], "ζ = 1/8*": [15, 15, 17, 82, 82, 106, 145, 145, 164, 164, 164, 172, 172, 184, 257, 257, 258, 393], "ζ = 1/4*": [29, 29, 34, 77, 77, 100, 147, 147, 162, 162, 162, 174, 174, 188, 256, 256, 257, 393], "ζ = 3/8*": [42, 42, 48, 70, 70, 92, 150, 150, 159, 159, 160, 175, 175, 192, 256, 256, 256, 393], "ζ = 1/2": [49, 49, 54, 65, 65, 88, 152, 152, 157, 157, 160, 176, 176, 193, 256, 256, 256, 393]}}, "density_of_states": {"bin_width_cm-1": 20, "percent_of_modes": [0, 1, 2, 9, 12, 9, 8, 14, 11, 7, 2, 2, 8, 12, 1, 0, 0, 0, 0, 0]}, "mean_frequency_cm-1": 162, "mean_frequency_by_element_cm-1": {"Y": 139, "Te": 117, "F": 231}, "debye_temperature_of_the_mean_frequency_K": 311, "widest_gap_cm-1": 0, "zero_point_energy_meV_per_atom": 30.2, "vibrational_free_energy_meV_per_atom": {"50 K": 30, "100 K": 26, "200 K": 6, "298 K": -25, "600 K": -162, "1000 K": -402}, "vibrational_entropy_J_per_K_mol_atoms": {"50 K": 3.6, "100 K": 11.8, "200 K": 25.3, "298 K": 34.4, "600 K": 51.3, "1000 K": 63.9}, "isochoric_heat_capacity_J_per_K_mol_atoms": {"50 K": 7.5, "100 K": 16.1, "200 K": 22.0, "298 K": 23.5, "600 K": 24.6, "1000 K": 24.8}, "isochoric_specific_heat_at_298_K_J_per_g_K": 0.3, "mean_on_site_force_constant_N_per_m": {"Y": 115, "Te": 116, "F": 63}, "rms_displacement_along_one_axis_at_298_K_Å": {"Y": 0.088, "Te": 0.085, "F": 0.108}, "rms_displacement_along_one_axis_at_0_K_Å": {"Y": 0.04, "Te": 0.036, "F": 0.065}, "rms_displacement_by_axis_at_298_K_Å": {"Y": {"c": 0.102, "perpendicular to c": 0.079}, "Te": {"c": 0.097, "perpendicular to c": 0.078}, "F": {"c": 0.1, "perpendicular to c": 0.112}}}, "ground_state": {"method": "r²SCAN+rVV10", "program": "dft", "energy_above_hull_meV_per_atom": 94, "magnetic_order": "none"}, "notes_on_the_results": {"notes": ["The zone's boundary is listed only where a wave doubles the cell. The softest mode there has 67% of its kinetic energy on Te and 32% on Y, and moves the atoms mostly perpendicular to c. Te moves furthest.", "The spectrum has no gap wider than 6 cm⁻¹.", "The remaining notes are on the crystal's structure and ground state.", "Another structure of this formula, one built by analogy in space group P2_1/m, lies 43 meV per atom below the crystal.", "At its size, the gap in r²SCAN+rVV10 is typically 20 to 40% too narrow, by our tests, and can be under half the real one."]}, "run_times": {"this_property": ["r²SCAN+rVV10 single point (6 atoms, 512 k-points): 13 s on 4 vCPUs (Intel Xeon).", "r²SCAN+rVV10 single point, 25 runs: from 15 s (12 atoms, 256 k-points) to 2.1 min (24 atoms, 128 k-points) on 16 vCPUs, summing to 17 min.", "r²SCAN DFPT permittivity and Born charges with their ground state (6 atoms, 192 k-points, 600-point k-mesh for the density and further k-points of its own for the field's response): 1.8 min on 4 vCPUs (Intel Xeon).", "phonopy, phonon spectrum and thermal properties from given force constants (6 atoms): 2 s on 4 vCPUs (AMD EPYC).", "phonopy, phonon density of states from given force constants (6 atoms): 2 s on 4 vCPUs (AMD EPYC).", "phonopy, phonon dispersion from given force constants (6 atoms): 1 s on 4 vCPUs (AMD EPYC).", "Together these used 4.8 vCPU-hours."]}}